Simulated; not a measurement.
{"formula": "La2CS", "space_group": "R-3m", "property": "electric field gradients and quadrupole couplings", "method": {"name": "r²SCAN", "program": "dft", "known_error": "In our tests on 74 crystals, 83 quadrupole couplings of various elements lay typically 10% from the measured ones, and within 25% four times in five, though small ones can be far off."}, "notes": ["The gradients are for atoms at rest. Vzz is the tensor's principal value of largest size. A coupling is the size of eQVzz/h, for the isotope's tabulated quadrupole moment Q (Stone, IAEA, INDC(NDS)-0833, 2021)."], "caution": "Some of these results are doubtful; see the notes after them.", "values": {"sites": {"La": {"Vzz_1e21_V_per_m2": 0.03}, "C": {"Vzz_1e21_V_per_m2": 0.47, "asymmetry": 0.0}, "S": {"Vzz_1e21_V_per_m2": 0.16, "asymmetry": 0.0, "isotope": "33S", "quadrupole_coupling_size_MHz": 0.276, "highest_NQR_line_MHz": 0.138}}}, "structure": {"cell": {"a": 4, "c": 20.478}, "sites": [["La", "6c", 0, 0, 0.2615], ["C", "3a", 0, 0, 0], ["S", "3b", 0, 0, 0.5]], "relaxed_in": "r²SCAN", "starting_structure": "a guess, made by putting other elements into a known structure and scaling its cell"}, "ground_state": {"method": "r²SCAN", "program": "dft", "energy_above_hull_meV_per_atom": 70, "magnetic_order": "none"}, "notes_on_the_results": {"notes": ["At C and S, a coarser mesh of k-points may change the gradient by up to a quarter, or by 0.04 × 10²¹ V/m² where it is small.", "At La the asymmetry comes out as 0.00, with Vzz along c, and 139La's coupling and highest NQR line as 0.128 and 0.027 MHz. Only Vzz is given as a value, and it shows only that the gradient is near zero, since in a metal so small a one may be mostly the k-mesh's noise.", "The remaining notes are on the crystal's structure and ground state.", "The ground state's bands, in r²SCAN, touch or overlap only slightly, and that functional can close a real gap."]}, "run_times": {"this_property": ["r²SCAN single point with electric field gradients (4 atoms, 10,976 k-points): 15 s on 16 vCPUs (AMD EPYC).", "r²SCAN single point with electric field gradients (4 atoms, 4,000 k-points): 21 s on 4 vCPUs (AMD EPYC).", "Together these used 5.4 vCPU-minutes."]}}